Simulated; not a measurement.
{"formula": "CsHgAuSe2", "space_group": "Cmme", "property": "effective masses", "method": {"name": "r²SCAN+rVV10 without spin–orbit coupling or phonons, as the bare bands' conductivity masses, averaged over each edge's carriers at 300 K", "program": "The DFT code and BoltzTraP2 26.3.1", "known_error": "In our tests against HSE06 with spin–orbit coupling, r²SCAN's mean masses were 8% off for the electrons of 12 semiconductors and 13% off for the holes of nine, which were mostly too light."}, "notes": ["A carrier's mass is the harmonic mean over directions.", "The distance to the next band is the least at one k-point, among the states within 0.1 eV of the edge.", "Spin–orbit coupling on its heavy atoms can change the masses markedly.", "Coordinates of k are in the reciprocal axes of the conventional cell.", "The remaining notes are on the crystal's structure and ground state.", "The gap in r²SCAN+rVV10 is typically 20 to 30% too narrow, by our tests."], "structure": {"cell": {"a": 6.727, "b": 13.85, "c": 6.566}, "sites": [["Cs", "4g", 0, 0.25, 0.265], ["Hg", "4a", 0.25, 0, 0], ["Au", "4d", 0, 0, 0.5], ["Se", "8m", 0, 0.114, 0.7799]], "relaxed_in": "r²SCAN+rVV10", "starting_structure": "a calculated one, made by putting other elements into a structure from the Materials Project or the Crystallography Open Database and relaxing it with the learned potential PET-OMat"}, "values": {"electron_mass_mₑ": 0.34, "electron_masses_by_direction_mₑ": {"along b": 0.21, "along a": 0.43, "along c": 0.58}, "electron_density_of_states_mass_mₑ": 0.36, "effective_density_of_conduction_states_at_300_K_per_cm3": 5.4e+18, "conduction_bottom_at": "Γ", "distance_to_the_next_conduction_band_eV": 0.14, "hole_mass_mₑ": 0.66, "hole_masses_by_direction_mₑ": {"along b": 0.43, "along c": 0.86, "along a": 0.94}, "hole_density_of_states_mass_mₑ": 0.76, "effective_density_of_valence_states_at_300_K_per_cm3": 1.7e+19, "valence_top_at": "zone-boundary point k = (0, 0, 0.5)", "distance_to_the_next_valence_band_eV": 0.15}, "ground_state": {"method": "r²SCAN+rVV10", "program": "dft", "energy_above_hull_meV_per_atom": 1, "magnetic_order": "none"}, "run_times": {"this_property": ["r²SCAN+rVV10 single point with band energies (10 atoms, 36 k-points, bands at 42 k-points): 20 s on 4 vCPUs (Intel Xeon).", "r²SCAN+rVV10 single point with band energies, 5 runs (10 atoms, 36 k-points): from 10 s (bands at 252 k-points) to 22 s (bands at 320 k-points) on 16 vCPUs, summing to 81 s.", "BoltzTraP2, band interpolation and Boltzmann transport (10 atoms, 5 bands, 724 irreducible k-points): 31 s on 4 vCPUs (Intel Xeon).", "Together these used 25 vCPU-minutes."]}}